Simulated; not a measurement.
{"formula": "RhAuSb6", "space_group": "C2/m", "property": "relaxed structure and formation energy", "method": {"name": "r²SCAN+rVV10", "program": "dft"}, "notes": ["A learned potential took the relaxation's first steps, and DFT finished it. No distortion of lower symmetry was looked for, except any that an order of spins or orbitals brings, so the crystal may be unstable against one.", "The values with spin–orbit coupling rest on a further run, with no atom moved. All the others leave it out.", "The hull is built from a list of measured and predicted phases of these elements, in the same method. Most of those were relaxed by a learned potential and then loosely by DFT, which in a few left the potential's cell as it was.", "In our tests the cohesive energies of 22 transition metals missed by 0.4 eV per atom on average, and a compound carries its elements' errors in proportion.", "The states at the Fermi level are averaged over about 0.1 eV.", "A label such as Sb1 counts that element's sites, in the structure's order.", "The formation energy is relative to fcc Rh, fcc Au and rhombohedral Sb.", "Our list of phases has no other structure of this formula, so none was compared."], "values": {"formation_energy_eV_per_atom": -0.159, "energy_above_hull_meV_per_atom": 80, "cohesive_energy_eV_per_atom": 3.46, "band_gap_eV": 0.0, "states_at_fermi_level_per_eV_per_atom": 0.5, "unenhanced_sommerfeld_coefficient_mJ_per_K2_per_mol_of_atoms": 1.17, "density_g_per_cm3": 7.98, "volume_Å3_per_atom": 26.81, "magnetic_order": "none", "formation_energy_with_spin_orbit_eV_per_atom": -0.16, "band_gap_with_spin_orbit_eV": 0.0, "states_at_fermi_level_with_spin_orbit_per_eV_per_atom": 0.5, "dimensions_of_bonding": 3, "is_polar": false, "nearest_neighbours_Å": {"Rh–Sb": 2.62, "Au–Sb": 2.74}, "neighbours": {"Rh": "6 Sb (2 at 2.62, 2 at 2.64 and 2 at 2.66 Å) [octahedron, angles 83 to 97°]", "Au": "6 Sb (2 at 2.74, 2 at 2.78 and 2 at 2.81 Å) [octahedron, angles 81 to 99°]", "Sb1": "2 Au at 2.74 Å and 2 Sb at 2.91 and 2.95 Å", "Sb2": "2 Rh at 2.66 Å and 2 Sb at 2.91 and 2.95 Å", "Sb3": "1 Rh at 2.62 Å, 1 Au at 2.81 Å and 2 Sb at 2.88 and 2.93 Å", "Sb4": "1 Rh at 2.64 Å, 1 Au at 2.78 Å and 2 Sb at 2.91 and 2.93 Å"}, "lowest_mixture_of_other_formulas": [{"formula": "RhSb3", "space_group": "Im-3", "share_of_atoms": 0.5, "formation_energy_eV_per_atom": -0.436, "structure_is_from": "the Materials Project"}, {"formula": "AuSb2", "space_group": "Pa-3", "share_of_atoms": 0.375, "formation_energy_eV_per_atom": -0.055, "structure_is_from": "the Materials Project"}, {"formula": "Sb", "share_of_atoms": 0.125}], "energy_above_that_mixture_meV_per_atom": 80}, "structure": {"cell": {"a": 13.35, "b": 9.442, "c": 9.512, "beta": 134.32}, "sites": [["Rh", "4e", 0.25, 0.25, 0], ["Au", "4f", 0.25, 0.25, 0.5], ["Sb", "4i", 0.1443, 0, 0.2959], ["Sb", "4i", 0.1643, 0, 0.0106], ["Sb", "8j", 0.0093, 0.3474, 0.8554], ["Sb", "8j", 0.1515, 0.155, 0.6619]], "relaxed_in": "r²SCAN+rVV10", "before_relaxation": {"source": "a calculated one from the Alexandria database", "space_group": "C2/m", "cell": {"a": 13.503, "b": 9.558, "c": 9.614, "beta": 134.31}, "sites": [["Rh", "4e", 0.25, 0.25, 0], ["Au", "4f", 0.25, 0.25, 0.5], ["Sb", "4i", 0.1414, 0, 0.2943], ["Sb", "4i", 0.166, 0, 0.0119], ["Sb", "8j", 0.0096, 0.3464, 0.8561], ["Sb", "8j", 0.1524, 0.1545, 0.6628]]}}, "notes_on_the_results": {"notes": ["No lower state came from starting with parallel or opposed spins."], "on_the_method": {"known_error": "On compounds with a large volume per atom in our tests, it missed measured formation enthalpies by 0.06 eV per atom and volumes by 1.7% on average. Its competing phases and elements may have used any of our builds. Put on one zero, their energies agreed within 0.13 meV per atom in nine of ten, but about one magnetic run in fifty ended in another state."}}, "run_times": {"relaxation_and_ground_state": ["The learned potential PET-MAD, first guess at the structure, which DFT may not use (16 atoms): 8 s on 4 vCPUs (AMD EPYC).", "r²SCAN+rVV10 single point, 12 runs: from 5 s (16 atoms, 3×3×3 k-mesh, spin-polarised) to 60 s (32 atoms, 50 k-points, spin-polarised, light settings) on 16 vCPUs, summing to 5.4 min.", "r²SCAN+rVV10 relaxation, 2 runs (16 atoms, 5 steps): 12 s (105 k-points) and 65 s (6×6×6 k-mesh) on 16 vCPUs.", "r²SCAN+rVV10 single point with band energies (16 atoms, 105 k-points, bands at 171 k-points): 44 s on 16 vCPUs (Intel Xeon).", "r²SCAN+rVV10 single point with density of states (16 atoms, 45 k-points, 360-point k-mesh for the density of states): 25 s on 16 vCPUs (Intel Xeon).", "r²SCAN+rVV10+SOC single point with density of states (16 atoms, 45 k-points, 360-point k-mesh for the density of states): 77 s on 16 vCPUs (Intel Xeon).", "Together these used 2.4 vCPU-hours."]}}